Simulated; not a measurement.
{"formula": "W6MoCr", "space_group": "P4/mmm", "property": "electric field gradients and quadrupole couplings", "method": {"name": "r²SCAN", "program": "dft", "known_error": "In our tests on 74 crystals, 83 quadrupole couplings of various elements lay typically 10% from the measured ones, and within 25% four times in five, though small ones can be far off."}, "notes": ["The gradients are for atoms at rest. Vzz is the tensor's principal value of largest size. A coupling is the size of eQVzz/h, for the isotope's tabulated quadrupole moment Q (Stone, IAEA, INDC(NDS)-0833, 2021). A site's number counts its element's sites in the structure's order.", "Spin–orbit coupling is left out, which can move the gradients at and beside W. In our tests it moved some heavy elements' by next to nothing, and Bi's in Bi₂Se₃ by over half.", "We haven't compared a gradient at W1, W2 and W3 with measurement, so the known error doesn't cover it.", "The remaining notes are on the crystal's structure and ground state.", "r²SCAN puts the magnetic metals Cr, Fe and Co too low in energy beside many of their compounds, so one that has been made can seem unstable, most of all where that element is among its competing phases."], "caution": "Some of these results are doubtful; see the notes after them.", "values": {"sites": {"W1": {"Vzz_1e21_V_per_m2": -3.67, "asymmetry": 0.0}, "W2": {"Vzz_1e21_V_per_m2": 3.78, "asymmetry": 0.0}, "W3": {"Vzz_1e21_V_per_m2": -0.69, "asymmetry": 0.74}, "Mo": {"Vzz_1e21_V_per_m2": 0.39, "asymmetry": 0.0, "isotope": "95Mo", "quadrupole_coupling_size_MHz": 0.207, "highest_NQR_line_MHz": 0.062}, "Cr": {"Vzz_1e21_V_per_m2": -0.2, "asymmetry": 0.0, "Vzz_axis": "along c", "isotope": "53Cr", "quadrupole_coupling_size_MHz": 0.738, "highest_NQR_line_MHz": 0.369}}}, "structure": {"cell": {"a": 4.43, "c": 6.269}, "sites": [["W", "1a", 0, 0, 0], ["W", "1d", 0.5, 0.5, 0.5], ["W", "4i", 0, 0.5, 0.2462], ["Mo", "1b", 0, 0, 0.5], ["Cr", "1c", 0.5, 0.5, 0]], "relaxed_in": "r²SCAN", "starting_structure": "a calculated one from the Open Quantum Materials Database"}, "ground_state": {"method": "r²SCAN", "program": "dft", "energy_above_hull_meV_per_atom": 73, "magnetic_order": "none"}, "notes_on_the_results": {"notes": ["At Cr, a coarser mesh of k-points changes the gradient by 8%.", "By Löwdin's projections, Cr's d orbitals hold 5.19 electrons, and dxy + dx²−y² − (dxz + dyz)/2 − dz² is 0.00, with z along the axis of Vzz. These counts move charge from anions to cations, so they compare only between sites with like neighbours, and to about 0.03 electron. A positive imbalance makes Vzz more positive, but uneven p orbitals, which aren't counted, often outweigh it.", "At W1, W2, W3 and Mo, a coarser mesh of k-points may change the gradient by up to a quarter, or by 0.04 × 10²¹ V/m² where it is small."]}, "run_times": {"this_property": ["r²SCAN single point with electric field gradients (8 atoms, 3,042 k-points): 14 s on 16 vCPUs (AMD EPYC).", "r²SCAN single point with electric field gradients (8 atoms, 1,372 k-points): 21 s on 4 vCPUs (AMD EPYC).", "r²SCAN single point (8 atoms, 720 k-points): 17 s on 4 vCPUs (AMD EPYC).", "Together these used 6.3 vCPU-minutes."]}}